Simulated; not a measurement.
{"step": "Mo(acac)* + H* → Mo* + Hacac*", "abbreviations": {"Hacac": "acetylacetone (enol), C5H8O2", "acac": "acetylacetonate, C5H7O2"}, "face": "Mo(321)", "about": "Part of a network of reactions for the thermal atomic layer deposition of Mo on itself. The slab was cut from the crystal at rev-vdW-DF2's lattice (a = 3.149 Å), and is 8.2 Å thick, with its lowest 45% of atoms held. It has narrow (110) terraces, between close-packed steps. In rev-vdW-DF2's tests of this slab with Cl, CO and an adatom, a finer k-mesh than the energies' moved an energy of adsorption by up to 0.02 eV (0.9%), a wider cell (where the site was the same) by 0.010 eV (0.5%), and more held layers by 0.007 eV (0.4%), where the percentages are of those energies' mean size.", "method": "Plane-wave PAW DFT in our DFT code. rev-vdW-DF2 made the structures and vibrations, from starts that learned potentials proposed, and r²SCAN+rVV10, optB88-vdW and RPBE are single points on those structures. optB88-vdW is close kin to rev-vdW-DF2, so their agreement shows little, and RPBE has no dispersion, so it binds large fragments too weakly. A star marks what is adsorbed. Each fragment is alone in its cell on a clean face, where a film that grows is crowded and rough. Energies are electronic, with no zero-point energy unless they say so. The slab is Mo66, with its lowest 30 atoms held, in a cell of 1.11 nm² by 27.5 Å, with a dipole correction. Its k-mesh is 2×2 shifted for structures and 3×3 for energies, which are extrapolated from a Gaussian smearing of 0.2 eV. Each energy had a search for lower electronic states. rev-vdW-DF2's also tested for a magnet, and the other methods have spin only where it found one. Wavenumbers are with the slab held still, so by the reduced mass the stretch of a bond to one of its atoms is too low, by up to about half where that atom is much the lighter. Reactants and products are each at their lowest found, and apart, from runs that aren't among those timed here. Atoms count as bonded within 1.22 times the sum of their covalent radii plus 0.1 Å, and hollows of different stacking aren't told apart.", "search": "The learned potential PET-MAD began 64 scans, and refined the lowest. Another learned potential climbed from 32 copies of the lowest tops. DFT tried 2 of the lowest paths, and a lower one may exist. Moves between sites and conformers are taken to be faster than the step. One calculator jumped between all these structures, which is the likely cause of any warning on its trajectory's energy.", "known_errors": ["Against 15 barriers of small molecules on Ru, Rh, Ir and NiAl, derived from measurements (three are those of functionals that match molecular beams, one of them RPBE), the mean absolute error was 0.41 eV (46% of the mean size) in rev-vdW-DF2, 0.50 (55%) in r²SCAN+rVV10, 0.35 (39%) in optB88-vdW and 0.16 (18%) in RPBE. On average rev-vdW-DF2 put the 7 from the gas 0.56 eV (77%) too low, the 5 splittings on the surface 0.29 eV (31%) too low and the 3 recombinations 0.28 eV (22%) too high. In rev-vdW-DF2, 29 differences between them of over 0.2 eV (0.87 on average) were 58% off, and 86% had the right sign. So rev-vdW-DF2 missed our pass mark (0.2 eV and 25%, with differences under 50% off and 85% right in sign). RPBE met it. Trends between faces are barely tested. No measured case had a halogen, a precursor or a large ligand, or was on Mo or a silicide.", "In all 26 whole reactions that were checked against tabulated enthalpies (of metal halides, carbonyls and RuO₄), all four methods put the way from the gaseous precursor to the film too far uphill, by a mean 1.6 to 1.9 eV a molecule (47% to 57% of the mean size). Their spread doesn't show this error, and how it's shared among the steps is unknown.", "A random 162 steps were searched again on PET-MAD alone, about three times as hard and from another seed. In rev-vdW-DF2 its top was over 0.1 eV lower (about 14% of a typical barrier) in 24, and that much higher in 11. Only 10 of the lower ones were converged saddles that lead to the products, and those were at most 0.5 eV lower.", "As a test of the program alone, VASP made r²SCAN+rVV10 single points on the same structures for 1099 steps of smaller fragments without spin. Its barriers differed from our DFT code's by a mean 0.004 eV (0.6% of their mean size), and by at most 0.03."], "outcome": "On the lowest proposed path DFT couldn't converge this step's saddle, so the barrier is only an estimate, which may be too high or too low. The top is no stationary point: DFT relaxed it with its reacting coordinates held where PET-MAD's path was highest, and with springs on any other bond within the adsorbate that was about to part. ", "reaction_energy_eV": {"rev-vdW-DF2": 1.24, "r²SCAN+rVV10": 1.42, "optB88-vdW": 1.21, "RPBE": 0.79, "range": "0.63 eV, 54% of their mean size (0.21 eV without RPBE)", "signs": "agree"}, "in_rev-vdW-DF2": {"apart": {"Mo(acac)*": "Mo to 6 Mo; C to 1 Mo (×2); O to 3 Mo (×2)", "H*": "H to 2 Mo", "Mo*": "Mo to 6 Mo", "Hacac*": "C to 1 Mo (×2); O to 2 Mo; C to 2 Mo; O to 1 Mo"}, "at_the_top": {"bonds_to_the_slab_Å": {"Mo1–Mo(s)": [2.38, 2.62, 2.62, 2.96, 2.99, 2.99], "O7–Mo(s)": [2.34, 2.38], "O15–Mo(s)": [2.1, 2.13]}, "own_bonds_Å": {"C2–C6": 1.48, "C6–O7": 1.42, "C6–C8": 1.37, "C8–C10": 1.41, "C10–C11": 1.49, "C10–O15": 1.32}, "bader_charge_e": -0.79, "bader_charges_e": {"Mo1": -0.16, "C2": 0.04, "C6": 0.36, "O7": -1.18, "C8": 0.01, "C10": 0.6, "C11": 0.03, "O15": -1.19}, "work_function_eV": {"clean": 4.45, "with_it": 3.45}, "d_band_centre_of_the_bonded_atoms_when_clean_eV": -0.18, "largest_move_of_a_slab_atom_Å": 0.11, "wavenumbers_cm-1": "254i 20 41 78 81 100 135 139 163 175 196 202 212 231 249 371 382 425 499 532 630 804 825 912 976 985 997 1009 1050 1119 1220 1295 1332 1357 1367 1406 1406 1423 1442 1566 2885 2898 2924 2928 3030 3031 3077 3228", "structure_Å": "Mo1 0.00 0.00 0.69; C2 5.93 2.49 3.73; H3 6.88 2.98 3.45; H4 5.80 2.56 4.82; H5 6.03 1.43 3.45; C6 4.79 3.12 3.02; O7 4.90 3.01 1.60; C8 3.76 3.84 3.57; H9 3.82 3.95 4.66; C10 2.65 4.46 2.97; C11 1.75 5.41 3.69; H12 1.89 6.44 3.30; H13 1.95 5.42 4.77; H14 0.70 5.15 3.51; O15 2.33 4.24 1.70; H16 5.58 3.61 1.22; Mo(s) 1.18 -1.69 -1.43; Mo(s) -0.86 0.22 -1.52; Mo(s) 0.12 2.64 -0.70; Mo(s) 2.11 0.75 -0.67; Mo(s) -0.84 -2.40 0.04; Mo(s) -2.85 -0.60 0.03; Mo(s) 3.10 3.10 0.11; Mo(s) 5.11 1.23 0.03; Mo(s) 1.12 4.97 0.10"}}, "notes": ["Another path has a saddle in rev-vdW-DF2, at +0.89 eV from this top."], "run_times": ["a search for a fragment's poses with the learned potential PET-MAD (81 atoms): 797 s on 16 vCPUs (AMD EPYC).", "a search for a step's saddles with the learned potential PET-MAD (82 atoms): 3,948 s on 16 vCPUs (AMD EPYC).", "rev-vdW-DF2 search for a saddle and its ends in our DFT code, with the learned potential PET-MAD choosing the steps (82 atoms): 3,456 s on 16 vCPUs (AMD EPYC).", "rev-vdW-DF2 relaxation of a slab in our DFT code (66 atoms): 29 s on 16 vCPUs (AMD EPYC).", "rev-vdW-DF2 single point on a slab in our DFT code, with a search for lower electronic states, 3 runs (66 to 82 atoms): 27 to 620 s each on 16 vCPUs (AMD EPYC).", "r²SCAN+rVV10 single point on a slab in our DFT code, with a search for lower electronic states, 2 runs (66 to 82 atoms): 185 to 273 s each on 16 vCPUs (AMD EPYC, Intel Xeon).", "optB88-vdW single point on a slab in our DFT code, with a search for lower electronic states, 2 runs (66 to 82 atoms): 40 to 73 s each on 16 vCPUs (AMD EPYC, Intel Xeon).", "RPBE single point on a slab in our DFT code, with a search for lower electronic states, 2 runs (66 to 82 atoms): 35 to 122 s each on 16 vCPUs (AMD EPYC, Intel Xeon).", "searches for saddles and their ends with a learned potential, and not DFT (82 atoms): 48 s on one shared H100.", "rev-vdW-DF2 force constants of an adsorbate by finite differences in our DFT code, 3 runs (82 atoms): 553 to 710 s each on 16 vCPUs (AMD EPYC)."]}